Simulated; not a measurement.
{"formula": "MgNi5P", "space_group": "P4/mmm", "property": "optical response and colour of a metal", "method": {"name": "r²SCAN", "program": "dft", "known_error": "In our tests on 21 metals, its reflectance near 633 nm missed the measured one by 4 percentage points in the median, but by 19 to 28 in copper, TiN and AuAl₂, and in an earlier test by 38 in VN."}, "notes": ["The spectrum is that of independent particles, without local fields or spin–orbit coupling. The free electrons' damping isn't calculated, but taken as 0.1 eV. The transitions between bands are smeared by 0.1 eV, and their lifetimes, which would smooth peaks and dips, are left out.", "A reflectance is a flat surface's at normal incidence, and the colour is that of its mirror reflection in daylight. They and ε are means over polarisations. The film is free-standing and has that mean ε, and the sunlight is AM1.5G. The sphere is far smaller than the wavelength, and a value for a range is a mean over photon energy.", "These are the figures of the magnetic order that is given, and can change much with that order. The plasma energy and colour can be far off if the moments are false.", "The lowest plasmon is taken as the first energy at which ε₁ rises through zero with an ε₂ under 2, or under 5 if that zero is sharp. The strongest peak of energy loss can lie far higher. Over 8 eV ε₁ often grazes zero, so the plasmon can be many eV wide, and another zero could have counted. Its energy hasn't been tested against measurement."], "caution": "The crystal's structure or ground state is in some doubt; see the notes after the results.", "values": {"unscreened_plasma_energy_of_free_electrons_eV": 3.42, "least_unscreened_plasma_energy_over_polarisations_eV": 3.3, "polarisation_of_plasmon_and_onset": "along c", "lowest_plasmon_eV": 17.25, "interband_onset_eV": null, "reflectance_percent": {"450 nm": 56, "550 nm": 60, "633 nm": 65, "650 nm": 65}, "permittivity_at_633_nm": {"ε1": -9.5, "ε2": 23}, "interband_ε2": {"0.5 eV": 33, "0.75 eV": 43, "1 eV": 52, "1.25 eV": 44, "1.5 eV": 43, "2 eV": 21, "3 eV": 11, "5 eV": 6.3}, "plasmonic_quality_−ε1/ε2_at_633_nm": 0.42, "colour_CIELAB": {"L*": 82, "a*": 2, "b*": 5, "C*": 5}, "sunlight_absorbed_by_an_opaque_piece_percent": 38, "daylight_through_a_10_nm_film_percent": 23, "width_of_hyperbolic_range_eV": 0.0, "absorption_of_a_small_sphere_in_water_um2_per_um3": {"400 to 700 nm": 17, "700 to 1350 nm": 3.3}, "mean_interband_ε2_from_800_to_2500_nm": 44}, "structure": {"cell": {"a": 3.583, "c": 6.349}, "sites": [["Mg", "1a", 0, 0, 0], ["Ni", "1c", 0.5, 0.5, 0], ["Ni", "4i", 0, 0.5, 0.2963], ["P", "1d", 0.5, 0.5, 0.5]], "relaxed_in": "r²SCAN", "starting_structure": "a calculated one from the Alexandria database"}, "ground_state": {"method": "r²SCAN", "program": "dft", "energy_above_hull_meV_per_atom": 64, "magnetic_order": "ferromagnetic", "kind_of_order_is_decided_in_this_method": false}, "notes_on_the_results": {"notes": ["The free electrons' plasma energy is 3.42 eV (3.3 across c and 3.7 along c). The plasmon is given for light polarised along c, where the crystal conducts best. That polarisation's ε₁ first rises through zero at 0.53 eV, but with an ε₂ of 35 that is too damped to count as a plasmon. The lowest zero that is sharp, or has little loss, is the plasmon at 17.25 eV.", "Up to 8 eV, the mean ε₂ of the transitions between bands has a local peak of 53 at 1.0 eV. For light polarised along c, the ε₂ of the transitions between bands is already over 1 at 0.3 eV, the lowest energy that is looked at, so no onset is given. A clear window, in which it stays under 1 just above the plasmon, is looked for only where the plasmon lies under 5 eV.", "At 633 nm, depending on the polarisation, it reflects 68% across c and 59% along c, a contrast of 9 points.", "The absorption of a small sphere of it in water has no strong, clear peak between 0.5 and 5 eV, but rises to 68 μm² per μm³ by 5 eV. The sphere's plasmon needs ε₁ near −3.5 and a small ε₂.", "From 4.71 eV to 5.92 eV, ε₁ is negative for one polarisation and positive for another, and that is the widest of several such stretches. But to count as hyperbolic it has to be larger in size than ε₂ in both, and no such range is 0.05 eV wide. Within that stretch it comes nearest at 5.00 eV, where ε is −2.1 + 6.7i across c and 1.6 + 5.4i along c.", "The remaining notes are on the crystal's structure and ground state.", "The magnetic order is undecided, since no order with opposed spins was tried. DFT often gives a metal weak moments that the real one lacks, so this one's may not be real."]}, "run_times": {"this_property": ["r²SCAN single point with independent-particle optics (7 atoms, 1,152 k-points, 107 bands, k·p interpolation between the k-points, spin-polarised): 3.4 min on 4 vCPUs (AMD EPYC)."]}}